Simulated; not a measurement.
{"formula": "Hf2TiN2", "space_group": "Pnma", "property": "band gap", "method": {"name": "HSE06, without phonons or spin–orbit coupling", "program": "dft", "known_error": "In our tests HSE06 closed several narrow gaps, of up to 0.3 eV, and an optical one of 0.75 eV. A zero can also be false where the real crystal has a lower symmetry."}, "notes": ["The calculation keeps the crystal's symmetry, so it could miss a gap that needs orbitals or charges to order, or atoms to pair."], "structure": {"cell": {"a": 6.133, "b": 4.629, "c": 9.153}, "sites": [["Hf", "4c", 0.0685, 0.25, 0.2267], ["Hf", "4c", 0.1584, 0.25, 0.568], ["Ti", "4c", 0.1726, 0.25, 0.8938], ["N", "4c", 0.3602, 0.25, 0.0777], ["N", "4c", 0.4149, 0.25, 0.744]], "relaxed_in": "r²SCAN", "starting_structure": "a calculated one from the Alexandria database"}, "values": {"band_gap_eV": 0.0}, "ground_state": {"method": "r²SCAN", "program": "dft", "energy_above_hull_meV_per_atom": 27, "band_gap_eV": 0.0, "band_gap_with_spin_orbit_eV": 0.0, "magnetic_order": "none"}, "run_times": {"this_property": ["HSE06 single point with band energies (20 atoms, 64 k-points, bands at 7 k-points): 77 s on 16 vCPUs (AMD EPYC).", "HSE06 single point (20 atoms, 64 k-points): 40 s on 16 vCPUs (AMD EPYC).", "Together these used 31 vCPU-minutes."]}}